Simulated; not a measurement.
{"formula": "HgAl2S4", "space_group": "I-4", "property": "electronic permittivity and Born charges", "method": {"name": "HSE06 perturbation theory, with the ions held, on the structure from r²SCAN", "program": "dft", "known_error": "In our tests of HSE06 on 19 crystals without moments, the electronic permittivity was typically 2% from the measured one, and at worst 35% too low."}, "notes": ["Those differ slightly, which adds to the error of any difference between the runs, and can by itself fail a check.", "The indices and the reflectance, at normal incidence, hold well below the gap and above the vibrations, and the polarisability is by Clausius and Mossotti's relation. A single permittivity is a mean over directions, and the single index and the reflectance follow from the mean electronic permittivity. The principal indices are listed lowest first, and the birefringence is their spread.", "Tensors have x along a and y in the plane of a and b, and a Born tensor is that of the atom at its site's listed position, with a row for each direction of the field. An element's sites are numbered in the structure's order.", "The structure's stability wasn't tested in HSE06.", "The values leave out spin–orbit coupling.", "The remaining notes are on the crystal's structure and ground state.", "The gap in r²SCAN is typically 20 to 30% too narrow, by our tests."], "caution": "Some of these results are doubtful; see the notes after them.", "structure": {"cell": {"a": 5.581, "c": 10.233}, "sites": [["Hg", "2a", 0, 0, 0], ["Al", "2b", 0, 0, 0.5], ["Al", "2c", 0, 0.5, 0.25], ["S", "8g", 0.2331, 0.2199, 0.6352]], "relaxed_in": "r²SCAN", "starting_structure": "a measured one from the Crystallography Open Database"}, "values": {"electronic_permittivity": 5.06, "refractive_index": 2.25, "principal_refractive_indices": [2.199, 2.274, 2.274], "birefringence": 0.076, "reflectance_below_the_gap": 0.148, "electronic_polarisability_Å3_per_formula_unit": 21.9, "electronic_permittivity_tensor": [[5.17, 0, 0], [0, 5.17, 0], [0, 0, 4.83]], "born_charges_e": [{"site": "Hg", "mean": 2.46, "tensor": [[2.63, -0.19, 0], [0.19, 2.63, 0], [0, 0, 2.12]]}, {"site": "Al1", "mean": 2.64, "tensor": [[2.86, 0.35, 0], [-0.35, 2.86, 0], [0, 0, 2.18]]}, {"site": "Al2", "mean": 2.58, "tensor": [[2.33, 0.24, 0], [-0.24, 2.33, 0], [0, 0, 3.09]]}, {"site": "S", "mean": -1.92, "tensor": [[-2.04, -0.53, -0.56], [-0.33, -1.87, 0.27], [-0.49, 0.44, -1.85]]}]}, "ground_state": {"method": "r²SCAN", "program": "dft", "energy_above_hull_meV_per_atom": 0, "magnetic_order": "none"}, "notes_on_the_results": {"notes": ["The field's k-mesh was a little too coarse. So HSE06's response is corrected by two thirds of the change that r²SCAN shows from that mesh to a converged one, since HSE06's electronic permittivity changed by about that share in our tests. Uncorrected, the mean electronic permittivity is 4.93."]}, "run_times": {"this_property": ["HSE06 single point (7 atoms, 32 k-points): 9 s on 16 vCPUs (AMD EPYC).", "HSE06 DFPT permittivity and Born charges with their ground state (7 atoms, 32 k-points): 4.4 min on 16 vCPUs (AMD EPYC).", "r²SCAN DFPT permittivity and Born charges with their ground state (7 atoms, 32 k-points): 39 s on 4 vCPUs (AMD EPYC).", "r²SCAN DFPT permittivity and Born charges with their ground state (7 atoms, 5×5×5 k-mesh, further k-points of its own for the field's response): 17 s on 4 vCPUs (AMD EPYC 9R45).", "Together these used 76 vCPU-minutes."]}}